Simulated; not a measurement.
{"formula": "Cs2CdCrCl6", "space_group": "I4/mmm", "property": "effective masses", "method": {"name": "r²SCAN+U+rVV10 without spin–orbit coupling or phonons, as the bare bands' conductivity masses, averaged over each edge's carriers at 300 K", "program": "The DFT code and BoltzTraP2 26.3.1", "known_error": "We have no test on magnets, whose masses depend strongly on the functional and the U."}, "notes": ["A carrier's mass is the harmonic mean over directions.", "The distance to the next band is the least at one k-point, among the states within 0.1 eV of the edge.", "A density-of-states mass is that of one band with both spins which would hold as many carriers.", "The moments are held in their order, which a real crystal may have lost at 300 K. Another order, even of nearly the same energy, can halve or double a heavy mass.", "These masses can depend strongly on the U, and with the same U two codes differed by a quarter in one of our tests. Real carriers in such a crystal may hop as small polarons, which are left out.", "Coordinates of k are in the reciprocal axes of the conventional cell.", "The remaining notes are on the crystal's structure and ground state.", "In our tests on five chlorides and bromides, the gap in r²SCAN with a U was up to 1.5 eV too narrow.", "r²SCAN+U+rVV10 can choose the wrong magnetic order, or give one to a crystal that really has none.", "With a U, an order of the d orbitals can distort a crystal far more than it really does."], "caution": "Some of these results are doubtful; see the notes after them.", "values": {"electron_mass_mₑ": 0.69, "electron_masses_by_direction_mₑ": {"in the ab plane": 0.83, "along c": 0.52}, "electron_density_of_states_mass_mₑ": 0.67, "effective_density_of_conduction_states_at_300_K_per_cm3": 1.4e+19, "conduction_bottom_at": "zone-boundary point k = (0.5, 0.5, 0.5)", "distance_to_the_next_conduction_band_of_its_spin_eV": 2.88, "distance_to_the_conduction_bottom_of_the_other_spin_eV": 1.2, "hole_mass_mₑ": 1.5, "hole_masses_by_direction_mₑ": {"in the ab plane": 1.9, "along c": 1.1}, "hole_density_of_states_mass_mₑ": 1.0, "effective_density_of_valence_states_at_300_K_per_cm3": 2.5e+19, "valence_top_at": "Γ", "distance_to_the_next_valence_band_of_its_spin_eV": 1.18, "distance_to_the_valence_top_of_the_other_spin_eV": 2.24}, "structure": {"cell": {"a": 7.211, "c": 10.519}, "sites": [["Cs", "4d", 0, 0.5, 0.25], ["Cd", "2a", 0, 0, 0], ["Cr", "2b", 0, 0, 0.5], ["Cl", "4e", 0, 0, 0.2383], ["Cl", "8h", 0.2638, 0.2638, 0]], "relaxed_in": "r²SCAN+U+rVV10 (U = 1 eV on Cr)", "starting_structure": "a calculated one from the Alexandria database"}, "ground_state": {"method": "r²SCAN+U+rVV10", "program": "dft", "energy_above_hull_meV_per_atom": 7, "magnetic_order": "ferromagnetic"}, "notes_on_the_results": {"notes": ["The gap of these bands, 0.80 eV, is well under HSE06's, 2.16, but HSE06 can overstate the gaps of such compounds, so either may be the nearer.", "The remaining notes are on the crystal's structure and ground state.", "The crystal's relaxation began in space group Fm-3m with 10 atoms in the primitive cell, and didn't keep that symmetry.", "The gap depends on the magnetic order: on the k-points of the final runs in r²SCAN+U+rVV10, an order with opposed spins at +6.3 meV per Cr has a gap about 0.4 eV wider than the given order's."]}, "run_times": {"this_property": ["r²SCAN+U+rVV10 single point with band energies, 5 runs (10 atoms, 256 k-points, spin-polarised): from 6 s (bands at 27 k-points) to 40 s (bands at 320 k-points) on 16 vCPUs, summing to 1.8 min.", "BoltzTraP2, band interpolation and Boltzmann transport (10 atoms, 2 bands, 280 irreducible k-points): 4 s on 4 vCPUs (AMD EPYC).", "Together these used 29 vCPU-minutes."]}}